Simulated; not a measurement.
{"formula": "Ba2S3", "space_group": "I4_1md", "property": "orbital make-up of the electronic states", "method": {"name": "r²SCAN+rVV10, with Löwdin's projections of the states", "program": "our DFT code", "known_error": "In our tests on 61 crystals, our DFT code and VASP agreed within 0.05 eV on a centre and 1 point on a share nine times in ten, but another choice of orbitals often changes a share by 10 to 60% of itself, and typically moves a centre by 0.1 eV, or by 0.3 for an early metal's d and 0.7 for a metal's p."}, "notes": ["Our DFT code projects the states on free atoms' orbitals, made orthogonal by Löwdin's method, and our own script averages over energy, so counts and shares are approximate.", "A shell's centre is the mean energy of the middle 80% of its filled states, over all its element's atoms, and its marks are the means around their 10% and 90% points. Its count includes its share of the bonds, so a formally empty shell has one too.", "Energies are from the valence-band top, and states are counted down to −17 eV. A shell may have gaps between its marks, so its centre is a mean and needn't be a level. Weight in a distant band can pull a mark far out, and the centre too.", "The shares of the highest filled and the lowest empty state are means over any states that are degenerate with them. Those within 0.3 eV can differ, since a flatter band nearby can outweigh that state.", "The rest of the states lies in shells that aren't named, such as most elements' outer s, or in no orbital, as between the atoms. Most metals' empty p shells aren't projected on, so their neighbours' counts and shares take in part of that weight.", "The empty d shell of Ba is projected on for the shares, and not for the counts.", "The d shell of Ba is wide enough to take in part of the neighbours' states, so its weight in the filled states can be too high.", "These states are calculated without spin–orbit coupling, which would split Ba 5p.", "The remaining notes are on the crystal's structure and ground state.", "The gap in r²SCAN+rVV10 is typically 20 to 30% too narrow, by our tests."], "values": {"filled_shells": {"Ba 5p": {"electrons_per_atom": 6.0, "centre_eV": -12.18, "lower_mark_eV": -12.9, "upper_mark_eV": -11.1}, "S 3p": {"electrons_per_atom": 5.0, "centre_eV": -1.93, "lower_mark_eV": -5.1, "upper_mark_eV": -0.4}}, "shares_within_0.3_eV_of_the_valence_band_top_percent": {"S 3p": 90, "Ba 5d": 7, "the rest": 3}, "shares_within_0.3_eV_of_the_conduction_band_bottom_percent": {"S 3p": 60, "Ba 5d": 19, "the rest": 21}, "shares_of_the_highest_filled_state_percent": {"S 3p": 93, "Ba 5d": 5, "the rest": 2}, "shares_of_the_lowest_empty_state_percent": {"S 3p": 56, "Ba 5d": 20, "the rest": 24}}, "structure": {"cell": {"a": 5.949, "c": 16.091}, "sites": [["Ba", "4a", 0, 0, 0], ["Ba", "4a", 0, 0, 0.4003], ["S", "4a", 0, 0, 0.1978], ["S", "8b", 0, 0.3226, 0.8376]], "relaxed_in": "r²SCAN+rVV10", "starting_structure": "a calculated one from the Materials Project"}, "ground_state": {"method": "r²SCAN+rVV10", "program": "our DFT code", "energy_above_hull_meV_per_atom": 40, "magnetic_order": "none"}, "notes_on_the_results": {"notes": ["The highest energy at which Ba 5p holds most of the states is −11.58 eV, and the next band begins 0.55 eV above that."]}, "run_times": {"this_property": ["Our DFT code, r²SCAN+rVV10 single point with density of states, 2 runs (10 atoms, 5×5×5 k-mesh, 10×10×10 k-mesh for the density of states): 19 to 34 s each on 16 vCPUs (AMD EPYC).", "Of these, the runs added for the analysis of the shells used 9.1 vCPU-minutes.", "Of these, the runs added for the analysis of the band edges used 5.1 vCPU-minutes."]}}